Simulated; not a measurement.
{"formula": "CuInHfSeS2", "space_group": "Cmcm", "property": "relaxed structure and formation energy", "method": {"name": "r²SCAN", "program": "dft", "known_error": "On compounds other than oxides and halides in our tests, it missed measured formation enthalpies by 0.06 eV per atom and volumes by 1.6% on average. Its competing phases and elements may have used any of our builds. Put on one zero, their energies agreed within 0.13 meV per atom in nine of ten, but about one magnetic run in fifty ended in another state."}, "notes": ["A learned potential took the relaxation's first steps, and DFT finished it. No distortion of lower symmetry was looked for, except any that an order of spins or orbitals brings, so the crystal may be unstable against one.", "The values with spin–orbit coupling rest on a further run, with no atom moved. All the others leave it out.", "The hull is built from a list of measured and predicted phases of these elements, in the same method. Most of those were relaxed by a learned potential and then loosely by DFT, which in a few left the potential's cell as it was.", "In our tests the cohesive energies of 22 transition metals missed by 0.4 eV per atom on average, and a compound carries its elements' errors in proportion.", "Our list of phases has no other structure of this formula, so none was compared.", "r²SCAN puts Cu's and Ag's filled d levels too high, so such a compound's gap is typically 0.6 to 1.1 eV too narrow, and can close."], "caution": "Some of these results are doubtful; see the notes after them.", "values": {"formation_energy_eV_per_atom": -1.025, "energy_above_hull_meV_per_atom": 105, "cohesive_energy_eV_per_atom": 4.54, "band_gap_eV": 0.81, "gap_is_direct": false, "least_direct_gap_eV": 0.87, "density_g_per_cm3": 6.25, "volume_Å3_per_atom": 22.15, "magnetic_order": "none", "formation_energy_with_spin_orbit_eV_per_atom": -1.02, "band_gap_with_spin_orbit_eV": 0.78, "least_direct_gap_with_spin_orbit_eV": 0.86, "dimensions_of_bonding": 3, "is_polar": false, "nearest_neighbours_Å": {"Cu–S": 2.27, "Cu–Se": 2.45, "Hf–S": 2.57, "In–Se": 3.21}, "neighbours": {"Cu": "2 S at 2.27 Å, 2 Se at 2.45 Å, 4 Hf at 3.16 Å and 2 In at 3.48 Å [CuS₂Se₂ tetrahedron, angles 99 to 120°]", "In": "2 Se at 3.21 Å, 6 S (4 at 3.26 and 2 at 3.60 Å), 2 Cu at 3.48 Å and 2 In at 3.71 Å", "Hf": "4 S at 2.57 Å, 2 Se at 2.70 Å, 4 Cu at 3.16 Å and 2 Hf at 3.71 Å [HfS₄Se₂ octahedron, angles 87 to 93°]", "Se": "2 Cu at 2.45 Å (99° apart), 2 Hf at 2.70 Å and 2 In at 3.21 Å", "S": "1 Cu at 2.27 Å, 2 Hf at 2.57 Å and 2 In at 3.26 Å"}, "shortest_distances_of_other_pairs_Å": {"Cu–Cu": 3.71}, "lowest_mixture_of_other_formulas": [{"formula": "HfS2", "space_group": "P-3m1", "share_of_atoms": 0.5, "formation_energy_eV_per_atom": -1.804, "structure_is_from": "the Materials Project"}, {"formula": "InSe", "space_group": "P6_3/mmc", "share_of_atoms": 0.333, "formation_energy_eV_per_atom": -0.682, "structure_is_from": "the Materials Project"}, {"formula": "Cu", "share_of_atoms": 0.167}], "energy_above_that_mixture_meV_per_atom": 105}, "structure": {"cell": {"a": 3.715, "b": 14.321, "c": 9.993}, "sites": [["Cu", "4c", 0, 0.4604, 0.25], ["In", "4c", 0, 0.7548, 0.25], ["Hf", "4a", 0, 0, 0], ["Se", "4c", 0, 0.072, 0.25], ["S", "8f", 0, 0.3815, 0.0532]], "relaxed_in": "r²SCAN", "before_relaxation": {"source": "a calculated one from the Open Quantum Materials Database", "space_group": "Cmcm", "cell": {"a": 3.707, "b": 14.303, "c": 9.993}, "sites": [["Cu", "4c", 0, 0.4582, 0.25], ["In", "4c", 0, 0.7543, 0.25], ["Hf", "4a", 0, 0, 0], ["Se", "4c", 0, 0.0724, 0.25], ["S", "8f", 0, 0.3798, 0.0507]]}}, "notes_on_the_results": {"notes": ["In a separate calculation of its elastic constants at 0 K, a strain lowered the structure's energy, so it came out mechanically unstable. These values are for it undistorted.", "Through its 2 Se and 2 S, Cu shares edges with 3 In and 4 Hf, and corners with 2 Cu (Cu–Se–Cu 99°) and 4 In. Through its 2 Se and 6 S, In shares faces with 2 In, edges with 3 Cu, 4 In and 6 Hf, and corners with 4 Cu and 4 Hf. Through its 2 Se and 4 S, Hf shares edges with 4 Cu, 6 In and 2 Hf, and corners with 4 In and 2 Hf (Hf–Se–Hf 135°).", "The formation energy is relative to fcc Cu, tetragonal In, hcp Hf, trigonal Se and orthorhombic S₈.", "No moments survive from a start with parallel spins.", "The band gap is indirect, from the zone-boundary point k = (0, 1, 0) to a point near k = (0.44, 1, 0). The least direct gap lies at Γ. Here k is in the reciprocal axes of the conventional cell."]}, "run_times": {"relaxation_and_ground_state": ["The learned potential PET-MAD, first guess at the structure, which DFT may not use (12 atoms): 14 s on 4 vCPUs (AMD EPYC).", "r²SCAN single point, 3 runs (12 atoms): from 10 s (81 k-points) to 18 s (192 k-points) on 4 vCPUs (AMD EPYC), summing to 45 s.", "r²SCAN relaxation, 2 runs (12 atoms): 9 s (144 k-points, 2 steps) and 15 s (80 k-points, 7 steps) on 16 vCPUs (AMD EPYC).", "r²SCAN single point with band energies (12 atoms, 120 k-points, bands at 99 k-points): 13 s on 16 vCPUs (AMD EPYC).", "r²SCAN single point with band energies (12 atoms, 120 k-points, bands at 21 k-points): 19 s on 4 vCPUs (AMD EPYC).", "r²SCAN+SOC single point with band energies (12 atoms, 81 k-points, bands at 11 k-points): 15 s on 16 vCPUs (AMD EPYC).", "Together these used 19 vCPU-minutes."]}}